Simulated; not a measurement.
{"formula": "MgPd2Ga5", "space_group": "Immm", "property": "optical response and colour of a metal", "method": {"name": "r²SCAN", "program": "dft", "known_error": "In our tests on 21 metals, its reflectance near 633 nm missed the measured one by 4 percentage points in the median, but by 19 to 28 in copper, TiN and AuAl₂, and in an earlier test by 38 in VN."}, "notes": ["The spectrum is that of independent particles, without local fields or spin–orbit coupling. The free electrons' damping isn't calculated, but taken as 0.1 eV. The transitions between bands are smeared by 0.1 eV, and their lifetimes, which would smooth peaks and dips, are left out.", "A reflectance is a flat surface's at normal incidence, and the colour is that of its mirror reflection in daylight. They and ε are means over polarisations. The film is free-standing and has that mean ε, and the sunlight is AM1.5G. The sphere is far smaller than the wavelength, and a value for a range is a mean over photon energy.", "The lowest plasmon is taken as the first energy at which ε₁ rises through zero with an ε₂ under 2, or under 5 if that zero is sharp. The strongest peak of energy loss can lie far higher. Over 8 eV ε₁ often grazes zero, so the plasmon can be many eV wide, and another zero could have counted. Its energy hasn't been tested against measurement."], "values": {"unscreened_plasma_energy_of_free_electrons_eV": 5.81, "least_unscreened_plasma_energy_over_polarisations_eV": 4.86, "polarisation_of_plasmon_and_onset": "along a", "lowest_plasmon_eV": 14.45, "interband_onset_eV": null, "reflectance_percent": {"450 nm": 65, "550 nm": 66, "633 nm": 71, "650 nm": 71}, "permittivity_at_633_nm": {"ε1": -16, "ε2": 26}, "interband_ε2": {"0.5 eV": 78, "0.75 eV": 63, "1 eV": 44, "1.25 eV": 32, "1.5 eV": 28, "2 eV": 24, "3 eV": 13, "5 eV": 7.1}, "plasmonic_quality_−ε1/ε2_at_633_nm": 0.62, "colour_CIELAB": {"L*": 85, "a*": 3, "b*": 2, "C*": 4}, "sunlight_absorbed_by_an_opaque_piece_percent": 29, "daylight_through_a_10_nm_film_percent": 19, "width_of_hyperbolic_range_eV": 0.0, "absorption_of_a_small_sphere_in_water_um2_per_um3": {"400 to 700 nm": 12, "700 to 1350 nm": 3.5}, "mean_interband_ε2_from_800_to_2500_nm": 46}, "structure": {"cell": {"a": 3.505, "b": 8.136, "c": 9.487}, "sites": [["Mg", "2a", 0, 0, 0], ["Pd", "4j", 0.5, 0, 0.2368], ["Ga", "2d", 0.5, 0, 0.5], ["Ga", "8l", 0, 0.2044, 0.3557]], "relaxed_in": "r²SCAN", "starting_structure": "a calculated one from the Alexandria database"}, "ground_state": {"method": "r²SCAN", "program": "dft", "energy_above_hull_meV_per_atom": 70, "magnetic_order": "none"}, "notes_on_the_results": {"notes": ["The free electrons' plasma energy is 5.81 eV (6.4 along a, 4.9 along b and 6.1 along c). The plasmon is given for light polarised along a, where the crystal conducts best. With the transitions between bands, the lowest plasmon lies at 14.45 eV, where that polarisation's ε₁ rises through zero and ε₂, with the free electrons' part, is 0.64.", "For light polarised along a, the ε₂ of the transitions between bands is already over 1 at 0.3 eV, the lowest energy that is looked at, so no onset is given. A clear window, in which it stays under 1 just above the plasmon, is looked for only where the plasmon lies under 5 eV.", "At 633 nm, depending on the polarisation, it reflects 69% along a, 71% along b and 74% along c, a contrast of 5 points.", "The absorption of a small sphere of it in water has no strong, clear peak between 0.5 and 5 eV, but rises to 74 μm² per μm³ by 5 eV. The sphere's plasmon needs ε₁ near −3.5 and a small ε₂.", "From 1.41 eV to 1.70 eV, ε₁ is negative for one polarisation and positive for another. But to count as hyperbolic it has to be larger in size than ε₂ in both, and no such range is 0.05 eV wide. Within that stretch it comes nearest at 1.56 eV, where ε is −15 + 22i along a, 7.0 + 36i along b and −11 + 33i along c."]}, "run_times": {"this_property": ["r²SCAN single point with independent-particle optics (8 atoms, 432 k-points, 216-point k-mesh for the optics, 108 bands, k·p interpolation between the k-points): 1.7 min on 4 vCPUs (AMD EPYC)."]}}